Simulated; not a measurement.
{"series": "Loss of PMe3 from M(NMe2)4(PMe3) as a neutral molecule, in the gas", "what_changes": "the central atom, M", "about": "These values are gathered from the members' own records, and the series may have further members that aren't given here. A pair of members is compared in the methods that have both. The methods disagree on it if two put it in opposite orders, each by more than any stated margin, and it's otherwise too close to tell if one is within that margin. Signs are counted likewise. A percentage is null where the mean size is within the margin. Agreement between methods doesn't show that they're right.", "quantities": [{"quantity": "the reaction's enthalpy at 298 K, in kJ/mol", "methods_and_checks": ["Single points, in Gaussian bases, on PBE0-D3(BJ) structures, with shared vibrational and spin–orbit terms. CCSD(T) is in a triple-zeta basis, with MP2's correction to quadruple zeta. A member may never have been made. The check that follows covers only the members that are marked as within it. On 25 measured binding enthalpies of neutral ligands (mostly CO on transition metals, and amines and ethers on group 13), ωB97M-V is off by a mean of 13 kJ/mol (12%), and misses the marks that were set beforehand."], "members": [{"member": "Ti(NMe2)4(PMe3)", "ωB97M-V": 18.5, "PBE0-D3(BJ)": 24.1, "r²SCAN-D4": 17.8, "ωB97M(2)": 22.1}, {"member": "Zr(NMe2)4(PMe3)", "ωB97M-V": 49.7, "PBE0-D3(BJ)": 54.0, "r²SCAN-D4": 45.7, "ωB97M(2)": 49.1}, {"member": "Hf(NMe2)4(PMe3)", "ωB97M-V": 49.8, "PBE0-D3(BJ)": 53.5, "r²SCAN-D4": 47.9, "ωB97M(2)": 50.2}], "agreement": {"margin": 4.0, "all methods": {"on_each_member's_sign": {"agree": 3, "disagree": 0}, "on_each_pair's_order": {"agree": 2, "disagree": 0, "too_close_to_tell": 1}}, "PBE0-D3(BJ) against ωB97M-V": {"on_each_member's_sign": {"agree": 3, "disagree": 0}, "on_each_pair's_order": {"agree": 2, "disagree": 0, "too_close_to_tell": 1}, "mean_difference": 4.53, "mean_absolute_difference_as_percent_of_the_mean_size": 11.5, "mean_absolute_difference_in_changes_between_members_as_percent_of_their_mean_size": 6.1}, "r²SCAN-D4 against ωB97M-V": {"on_each_member's_sign": {"agree": 3, "disagree": 0}, "on_each_pair's_order": {"agree": 2, "disagree": 0, "too_close_to_tell": 1}, "mean_difference": -2.2, "mean_absolute_difference_as_percent_of_the_mean_size": 5.6, "mean_absolute_difference_in_changes_between_members_as_percent_of_their_mean_size": 10.5}, "ωB97M(2) against ωB97M-V": {"on_each_member's_sign": {"agree": 3, "disagree": 0}, "on_each_pair's_order": {"agree": 2, "disagree": 0, "too_close_to_tell": 1}, "mean_difference": 1.13, "mean_absolute_difference_as_percent_of_the_mean_size": 3.9, "mean_absolute_difference_in_changes_between_members_as_percent_of_their_mean_size": 13.4}}}, {"quantity": "the length of the bond that breaks, in Å", "methods_and_checks": ["Relaxed in PBE0-D3(BJ), in the DFT code. On 33 measured gas-phase bond lengths, PBE0-D3(BJ) is off by a mean of 0.009 Å (0.5%), and passes the marks that were set beforehand."], "members": [{"member": "Ti(NMe2)4(PMe3)", "PBE0-D3(BJ)": 2.839}, {"member": "Zr(NMe2)4(PMe3)", "PBE0-D3(BJ)": 2.94}, {"member": "Hf(NMe2)4(PMe3)", "PBE0-D3(BJ)": 2.914}]}]}